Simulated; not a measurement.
{"formula": "V6Ru5Pt", "space_group": "Cmmm", "property": "orbital make-up of the electronic states", "method": {"name": "r²SCAN, with Löwdin's projections of the states", "program": "our DFT code", "known_error": "In our tests on 61 crystals, our DFT code and VASP agreed within 0.05 eV on a centre and 1 point on a share nine times in ten, but another choice of orbitals often changes a share by 10 to 60% of itself, and typically moves a centre by 0.1 eV, or by 0.3 for an early metal's d and 0.7 for a metal's p."}, "notes": ["Our DFT code projects the states on free atoms' orbitals, made orthogonal by Löwdin's method, and our own script averages over energy, so counts and shares are approximate.", "A shell's centre is the mean energy of the middle 80% of its filled states, over all its element's atoms, and its marks are the means around their 10% and 90% points. Its count includes its share of the bonds, so a formally empty shell has one too.", "Energies are from the Fermi level, and states are counted down to −12 eV, or −17 for V 3d. A shell may have gaps between its marks, so its centre is a mean and needn't be a level. Weight in a distant band can pull a mark far out, and the centre too.", "Densities of states are of both spins, and are converged to about 5%, except beside narrow peaks and in dips. Those at the Fermi level are averaged over about 0.1 eV, so beside a steep edge they take in its tail.", "The rest of the states lies in shells that aren't named, such as most elements' outer s, or in no orbital, as between the atoms. Most metals' empty p shells aren't projected on, so their neighbours' counts and shares take in part of that weight.", "These states are calculated without spin–orbit coupling, which would split Pt 5d.", "The remaining notes are on the crystal's structure and ground state.", "r²SCAN can give a metal moments that are too large, or that the real one lacks, and can choose the wrong order."], "structure": {"cell": {"a": 4.246, "b": 12.745, "c": 6.078}, "sites": [["V", "4k", 0, 0, 0.2425], ["V", "8n", 0, 0.3308, 0.2477], ["Ru", "2b", 0.5, 0, 0], ["Ru", "4i", 0, 0.1678, 0], ["Ru", "4j", 0, 0.1652, 0.5], ["Pt", "2c", 0.5, 0, 0.5]], "relaxed_in": "r²SCAN", "starting_structure": "a calculated one from the Alexandria database"}, "values": {"filled_shells": {"V 3d": {"electrons_per_atom": 3.8, "centre_eV": -2.57, "lower_mark_eV": -5.1, "upper_mark_eV": -0.3}, "Ru 4d": {"electrons_per_atom": 7.3, "centre_eV": -3.49, "lower_mark_eV": -5.2, "upper_mark_eV": -1.7}, "Pt 5d": {"electrons_per_atom": 8.8, "centre_eV": -4.82, "lower_mark_eV": -5.9, "upper_mark_eV": -2.2}}, "states_at_the_fermi_level_per_eV_per_atom": 0.96, "mean_states_per_eV_per_atom_in_ranges_from_the_fermi_level": {"−1.5 to 0 eV": 0.62, "−0.3 to 0 eV": 0.92, "0 to 0.3 eV": 1.13, "0 to 1.5 eV": 1.76}, "shares_at_the_fermi_level_percent": {"V 3d": 64, "Ru 4d": 28, "Pt 5d": 3, "the rest": 5}, "states_at_the_fermi_level_per_eV_per_atom_of_its_element": {"V 3d": 1.23, "Ru 4d": 0.65, "Pt 5d": 0.39}}, "ground_state": {"method": "r²SCAN", "program": "our DFT code", "energy_above_hull_meV_per_atom": 86, "magnetic_order": "ferromagnetic"}, "notes_on_the_results": {"notes": ["Within 1.5 eV of the Fermi level the density of states, per eV and atom and averaged over about 0.1 eV, is highest (2.30) at +0.80 eV. Within 1.5 eV of the Fermi level it is lowest (0.33) at −1.10 eV."]}, "run_times": {"this_property": ["Our DFT code, r²SCAN single point with density of states (12 atoms, 486 k-points, 2,816-point k-mesh for the density of states, spin-polarised): 69 s on 16 vCPUs (AMD EPYC)."]}}